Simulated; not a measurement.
{"formula": "Mg2PdIn", "space_group": "P4/mmm", "property": "Bader charges", "method": {"name": "r²SCAN, with Bader's analysis of the density", "program": "our DFT code", "known_error": "In our tests on over 100 crystals, our DFT code's and VASP's mean charges of an element differed by 0.01 e in the median, and by about 0.3 e at most, in perchlorates, where our DFT code's match a calculation with all the electrons."}, "notes": ["A Bader charge is not an oxidation state: in a salt it's usually smaller, and in an alloy it also counts how the atoms share the space.", "Our own script averages the atoms' charges, and gives any maximum of the density on a bond between two like atoms of a non-metal or metalloid to those atoms.", "Electrons between the atoms, as in an electride, count as an atom's unless the density has a maximum there."], "structure": {"cell": {"a": 3.169, "c": 7.564}, "sites": [["Mg", "2g", 0, 0, 0.2069], ["Pd", "1c", 0.5, 0.5, 0], ["In", "1d", 0.5, 0.5, 0.5]], "relaxed_in": "r²SCAN", "starting_structure": "a calculated one from the Alexandria database"}, "values": {"mean_charges_e": {"Mg": 1.55, "Pd": -2.03, "In": -1.06}, "mean_basin_volumes_Å3": {"Mg": 6.4, "Pd": 30.2, "In": 33.0}}, "ground_state": {"method": "r²SCAN", "program": "our DFT code", "energy_above_hull_meV_per_atom": 0, "magnetic_order": "none"}, "run_times": {"this_property": ["Our DFT code, r²SCAN single point with Bader charges (4 atoms, 2,700 k-points): 18 s on 4 vCPUs (AMD EPYC)."]}}